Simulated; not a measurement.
{"material": "amorphous Sm₀.₇Mg₀.₃O₁.₃₅ on GaN", "family": "amorphous insulators on GaN and silicon carbide", "design": {"channel": "GaN", "host": "Sm", "guest": "Mg", "share": 0.3, "nitrogen": 0}, "what": "one periodic stack of amorphous Sm₀.₇Mg₀.₃O₁.₃₅ and GaN(0001), with two interfaces", "formula": "Ga120Mg14Sm32H18N120O71", "method": "Quenched from the melt with the learned potential PET-MAD, and partly relaxed in r²SCAN (our DFT code) with the channel's inner planes held. The barriers use this stack's line-up, HSE06 edges for the channel, and dielectric-dependent PBE0 edges for the vibrating glass. The channel is two mirrored halves, whose backs are capped with hydrogen and face each other across a gap.", "check_against_measurements": {"summary": "Barriers for holes were compared with 18 photoemission values from three groups, mostly of simple oxides on GaN. A change of insulator within one group's values was 0.63 eV off, against 1.03 eV for predicting no change, but among the metal oxides alone it was hardly better than predicting no change. Barriers for electrons failed the same check (1.6 eV off, no better than no change), and oxynitrides, the interface's own dipole and the other properties are unchecked.", "properties": {"barrier for holes": {"bar": "missed, with an error in a change of 0.63 eV, where 0.5 was allowed and predicting no change gives 1.03", "least_change_taken_as_resolved": "0.65 eV"}}, "failed": {"barrier for electrons": "an error in a change of 1.63 eV, against a bar of 0.50 and 1.60 for predicting no change"}}, "known_limit": "Against 12 measured cases on GaN and SiC, ten of this method's conduction edges were within about 0.8 eV, as often high as low. MgO's was about 3 eV too low, and that of an oxide of Al and Ti 1.5 eV too high. So a change in the barrier for electrons between insulators was no better than predicting none. Where our DFT code holds a lanthanide's 4f shell in the core, it uses pslibrary's PAW files with an added f projector. That projector was set by agreement with VASP, so a repeat in VASP isn't wholly independent.", "caveats": ["The learned potential treated Sm as Y. DFT has Sm with its 4f shell in the core, so the edges leave out any 4f levels.", "By our own rule, a cell is partly crystallised if its cations' strongest Bragg peak is over half a perfect crystal's. Glassy ones have 0.15 to 0.4 of it, and some lie between.", "The hybrid's gaps of these glasses can miss those of real films by about 2 eV either way. Silica's is 9.9 eV against a measured 8.9 (Afanas'ev and Stesmans, 2000), and MgO's barriers on GaN are 2.3 eV for holes and 0.1 for electrons, against a measured 1.2 and 2.8 (Supardan and colleagues, 2019)."], "quench_ps": 13.8, "partly_crystallised": false, "strongest_bragg_peak_of_the_cations": 0.335, "barriers_ev": {"electrons": 0.932, "holes": 1.238}, "r2scan_gap_at_one_k_point_ev": 2.252, "largest_force_left_ev_angstrom": 0.093, "structure_from_learned_potential": {"lattice_angstrom": [[9.567, 5.524, 0.0], [-9.567, 5.524, 0.0], [0.0, 0.0, 47.934]], "sites_fractional": [["Ga", 0.9989, 0.5007, 0.5878], ["Ga", 0.1665, 0.8389, 0.587], ["Ga", 0.999, 0.0038, 0.5836], ["Ga", 0.1689, 0.3379, 0.5836], ["Ga", 0.3368, 0.672, 0.5861], ["Ga", 0.3327, 0.168, 0.5854], ["Ga", 0.5028, 0.502, 0.5838], ["Ga", 0.6699, 0.8392, 0.5859], ["Ga", 0.501, 0.0028, 0.5849], ["Ga", 0.6668, 0.3356, 0.5855], ["Ga", 0.8336, 0.6679, 0.5853], ["Ga", 0.8333, 0.1716, 0.5875], ["N", 0.1663, 0.6692, 0.574], ["N", 0.3321, 0.0005, 0.5721], ["N", 0.1677, 0.1698, 0.5712], ["N", 0.3358, 0.5059, 0.5716], ["N", 0.5019, 0.8357, 0.5722], ["N", 0.4998, 0.3334, 0.5715], ["N", 0.6701, 0.6723, 0.5717], ["N", 0.833, 0.0057, 0.5718], ["N", 0.6684, 0.1698, 0.5721], ["N", 0.8354, 0.5022, 0.5726], ["N", 0.0001, 0.8352, 0.5721], ["N", 0.0002, 0.3378, 0.5725], ["Ga", 0.1664, 0.6667, 0.5323], ["Ga", 0.3329, 0.9997, 0.5315], ["Ga", 0.1672, 0.167, 0.5308], ["Ga", 0.3338, 0.5012, 0.531], ["Ga", 0.5004, 0.8334, 0.5314], ["Ga", 0.5, 0.3329, 0.5311], ["Ga", 0.6676, 0.668, 0.5312], ["Ga", 0.8329, 0.001, 0.5313], ["Ga", 0.6674, 0.167, 0.5315], ["Ga", 0.8339, 0.5001, 0.5316], ["Ga", 0.0003, 0.8333, 0.5314], ["Ga", 0.9991, 0.3338, 0.5317], ["N", 0.0, 0.5, 0.5178], ["N", 0.1667, 0.8333, 0.5178], ["N", 0.0, 0.0, 0.5178], ["N", 0.1667, 0.3333, 0.5178], ["N", 0.3333, 0.6667, 0.5178], ["N", 0.3333, 0.1667, 0.5178], ["N", 0.5, 0.5, 0.5178], ["N", 0.6667, 0.8333, 0.5178], ["N", 0.5, 0.0, 0.5178], ["N", 0.6667, 0.3333, 0.5178], ["N", 0.8333, 0.6667, 0.5178], ["N", 0.8333, 0.1667, 0.5178], ["Ga", 0.0, 0.5, 0.477], ["Ga", 0.1667, 0.8333, 0.477], ["Ga", 0.0, 0.0, 0.477], ["Ga", 0.1667, 0.3333, 0.477], ["Ga", 0.3333, 0.6667, 0.477], ["Ga", 0.3333, 0.1667, 0.477], ["Ga", 0.5, 0.5, 0.477], ["Ga", 0.6667, 0.8333, 0.477], ["Ga", 0.5, 0.0, 0.477], ["Ga", 0.6667, 0.3333, 0.477], ["Ga", 0.8333, 0.6667, 0.477], ["Ga", 0.8333, 0.1667, 0.477], ["N", 0.1667, 0.6667, 0.4636], ["N", 0.3333, 1.0, 0.4636], ["N", 0.1667, 0.1667, 0.4636], ["N", 0.3333, 0.5, 0.4636], ["N", 0.5, 0.8333, 0.4636], ["N", 0.5, 0.3333, 0.4636], ["N", 0.6667, 0.6667, 0.4636], ["N", 0.8333, 1.0, 0.4636], ["N", 0.6667, 0.1667, 0.4636], ["N", 0.8333, 0.5, 0.4636], ["N", 0.0, 0.8333, 0.4636], ["N", 1.0, 0.3333, 0.4636], ["Ga", 0.1667, 0.6667, 0.4228], ["Ga", 0.3333, 1.0, 0.4228], ["Ga", 0.1667, 0.1667, 0.4228], ["Ga", 0.3333, 0.5, 0.4228], ["Ga", 0.5, 0.8333, 0.4228], ["Ga", 0.5, 0.3333, 0.4228], ["Ga", 0.6667, 0.6667, 0.4228], ["Ga", 0.8333, 1.0, 0.4228], ["Ga", 0.6667, 0.1667, 0.4228], ["Ga", 0.8333, 0.5, 0.4228], ["Ga", 0.0, 0.8333, 0.4228], ["Ga", 1.0, 0.3333, 0.4228], ["N", 0.0, 0.5, 0.4094], ["N", 0.1667, 0.8333, 0.4094], ["N", 0.0, 0.0, 0.4094], ["N", 0.1667, 0.3333, 0.4094], ["N", 0.3333, 0.6667, 0.4094], ["N", 0.3333, 0.1667, 0.4094], ["N", 0.5, 0.5, 0.4094], ["N", 0.6667, 0.8333, 0.4094], ["N", 0.5, 0.0, 0.4094], ["N", 0.6667, 0.3333, 0.4094], ["N", 0.8333, 0.6667, 0.4094], ["N", 0.8333, 0.1667, 0.4094], ["Ga", 0.0, 0.5, 0.3686], ["Ga", 0.1667, 0.8333, 0.3686], ["Ga", 0.0, 0.0, 0.3686], ["Ga", 0.1667, 0.3333, 0.3686], ["Ga", 0.3333, 0.6667, 0.3686], ["Ga", 0.3333, 0.1667, 0.3686], ["Ga", 0.5, 0.5, 0.3686], ["Ga", 0.6667, 0.8333, 0.3686], ["Ga", 0.5, 0.0, 0.3686], ["Ga", 0.6667, 0.3333, 0.3686], ["Ga", 0.8333, 0.6667, 0.3686], ["Ga", 0.8333, 0.1667, 0.3686], ["N", 0.1667, 0.6667, 0.3553], ["N", 0.3333, 1.0, 0.3553], ["N", 0.1667, 0.1667, 0.3553], ["N", 0.3333, 0.5, 0.3553], ["N", 0.5, 0.8333, 0.3553], ["N", 0.5, 0.3333, 0.3553], ["N", 0.6667, 0.6667, 0.3553], ["N", 0.8333, 1.0, 0.3553], ["N", 0.6667, 0.1667, 0.3553], ["N", 0.8333, 0.5, 0.3553], ["N", 0.0, 0.8333, 0.3553], ["N", 1.0, 0.3333, 0.3553], ["H", 0.3333, 1.0, 0.334], ["H", 0.1667, 0.1667, 0.334], ["H", 0.3333, 0.5, 0.334], ["H", 0.5, 0.8333, 0.334], ["H", 0.6667, 0.6667, 0.334], ["H", 0.6667, 0.1667, 0.334], ["H", 0.8333, 0.5, 0.334], ["H", 0.0, 0.8333, 0.334], ["H", 1.0, 0.3333, 0.334], ["Ga", 0.0002, 0.4982, 0.9965], ["Ga", 0.168, 0.8328, 0.0084], ["Ga", 0.0005, 0.9991, 0.0006], ["Ga", 0.1719, 0.3344, 0.0006], ["Ga", 0.3348, 0.6656, 0.9977], ["Ga", 0.3342, 0.1676, 0.9996], ["Ga", 0.5045, 0.4988, 0.999], ["Ga", 0.6663, 0.8321, 0.0014], ["Ga", 0.4973, 0.9961, 1.0], ["Ga", 0.6652, 0.33, 0.9969], ["Ga", 0.8341, 0.6638, 0.0015], ["Ga", 0.8345, 0.1684, 0.9992], ["N", 0.1654, 0.6634, 0.0131], ["N", 0.3341, 0.0003, 0.0142], ["N", 0.1671, 0.1653, 0.0138], ["N", 0.3381, 0.5024, 0.0129], ["N", 0.497, 0.8306, 0.0135], ["N", 0.5029, 0.3316, 0.0135], ["N", 0.6689, 0.6662, 0.0139], ["N", 0.8344, 0.0019, 0.0137], ["N", 0.6653, 0.1647, 0.0124], ["N", 0.8339, 0.4949, 0.0123], ["N", 0.0003, 0.8323, 0.0145], ["N", 0.0025, 0.3352, 0.0124], ["Ga", 0.1664, 0.6632, 0.0545], ["Ga", 0.3358, 0.0026, 0.0552], ["Ga", 0.1672, 0.1668, 0.0541], ["Ga", 0.3347, 0.5007, 0.0536], ["Ga", 0.4991, 0.8326, 0.0539], ["Ga", 0.5014, 0.3337, 0.0536], ["Ga", 0.6661, 0.6661, 0.0543], ["Ga", 0.8333, 0.0009, 0.0541], ["Ga", 0.667, 0.1674, 0.0534], ["Ga", 0.8332, 0.498, 0.0533], ["Ga", 0.9982, 0.8334, 0.0555], ["Ga", 0.0002, 0.3335, 0.0534], ["N", 0.0, 0.5, 0.0675], ["N", 0.1667, 0.8333, 0.0675], ["N", 0.0, 0.0, 0.0675], ["N", 0.1667, 0.3333, 0.0675], ["N", 0.3333, 0.6667, 0.0675], ["N", 0.3333, 0.1667, 0.0675], ["N", 0.5, 0.5, 0.0675], ["N", 0.6667, 0.8333, 0.0675], ["N", 0.5, 0.0, 0.0675], ["N", 0.6667, 0.3333, 0.0675], ["N", 0.8333, 0.6667, 0.0675], ["N", 0.8333, 0.1667, 0.0675], ["Ga", 0.0, 0.5, 0.1084], ["Ga", 0.1667, 0.8333, 0.1084], ["Ga", 0.0, 0.0, 0.1084], ["Ga", 0.1667, 0.3333, 0.1084], ["Ga", 0.3333, 0.6667, 0.1084], ["Ga", 0.3333, 0.1667, 0.1084], ["Ga", 0.5, 0.5, 0.1084], ["Ga", 0.6667, 0.8333, 0.1084], ["Ga", 0.5, 0.0, 0.1084], ["Ga", 0.6667, 0.3333, 0.1084], ["Ga", 0.8333, 0.6667, 0.1084], ["Ga", 0.8333, 0.1667, 0.1084], ["N", 0.1667, 0.6667, 0.1217], ["N", 0.3333, 1.0, 0.1217], ["N", 0.1667, 0.1667, 0.1217], ["N", 0.3333, 0.5, 0.1217], ["N", 0.5, 0.8333, 0.1217], ["N", 0.5, 0.3333, 0.1217], ["N", 0.6667, 0.6667, 0.1217], ["N", 0.8333, 1.0, 0.1217], ["N", 0.6667, 0.1667, 0.1217], ["N", 0.8333, 0.5, 0.1217], ["N", 0.0, 0.8333, 0.1217], ["N", 1.0, 0.3333, 0.1217], ["Ga", 0.1667, 0.6667, 0.1625], ["Ga", 0.3333, 1.0, 0.1625], ["Ga", 0.1667, 0.1667, 0.1625], ["Ga", 0.3333, 0.5, 0.1625], ["Ga", 0.5, 0.8333, 0.1625], ["Ga", 0.5, 0.3333, 0.1625], ["Ga", 0.6667, 0.6667, 0.1625], ["Ga", 0.8333, 1.0, 0.1625], ["Ga", 0.6667, 0.1667, 0.1625], ["Ga", 0.8333, 0.5, 0.1625], ["Ga", 0.0, 0.8333, 0.1625], ["Ga", 1.0, 0.3333, 0.1625], ["N", 0.0, 0.5, 0.1759], ["N", 0.1667, 0.8333, 0.1759], ["N", 0.0, 0.0, 0.1759], ["N", 0.1667, 0.3333, 0.1759], ["N", 0.3333, 0.6667, 0.1759], ["N", 0.3333, 0.1667, 0.1759], ["N", 0.5, 0.5, 0.1759], ["N", 0.6667, 0.8333, 0.1759], ["N", 0.5, 0.0, 0.1759], ["N", 0.6667, 0.3333, 0.1759], ["N", 0.8333, 0.6667, 0.1759], ["N", 0.8333, 0.1667, 0.1759], ["Ga", 0.0, 0.5, 0.2167], ["Ga", 0.1667, 0.8333, 0.2167], ["Ga", 0.0, 0.0, 0.2167], ["Ga", 0.1667, 0.3333, 0.2167], ["Ga", 0.3333, 0.6667, 0.2167], ["Ga", 0.3333, 0.1667, 0.2167], ["Ga", 0.5, 0.5, 0.2167], ["Ga", 0.6667, 0.8333, 0.2167], ["Ga", 0.5, 0.0, 0.2167], ["Ga", 0.6667, 0.3333, 0.2167], ["Ga", 0.8333, 0.6667, 0.2167], ["Ga", 0.8333, 0.1667, 0.2167], ["N", 0.1667, 0.6667, 0.2301], ["N", 0.3333, 1.0, 0.2301], ["N", 0.1667, 0.1667, 0.2301], ["N", 0.3333, 0.5, 0.2301], ["N", 0.5, 0.8333, 0.2301], ["N", 0.5, 0.3333, 0.2301], ["N", 0.6667, 0.6667, 0.2301], ["N", 0.8333, 1.0, 0.2301], ["N", 0.6667, 0.1667, 0.2301], ["N", 0.8333, 0.5, 0.2301], ["N", 0.0, 0.8333, 0.2301], ["N", 1.0, 0.3333, 0.2301], ["H", 0.3333, 1.0, 0.2514], ["H", 0.1667, 0.1667, 0.2514], ["H", 0.3333, 0.5, 0.2514], ["H", 0.5, 0.8333, 0.2514], ["H", 0.6667, 0.6667, 0.2514], ["H", 0.6667, 0.1667, 0.2514], ["H", 0.8333, 0.5, 0.2514], ["H", 0.0, 0.8333, 0.2514], ["H", 1.0, 0.3333, 0.2514], ["O", 0.4245, 0.2178, 0.9084], ["O", 0.7311, 0.7681, 0.8581], ["O", 0.9088, 0.8704, 0.6764], ["Sm", 0.5456, 0.4072, 0.7023], ["Mg", 0.5423, 0.9777, 0.8809], ["Sm", 0.6592, 0.9959, 0.9386], ["O", 0.1486, 0.1682, 0.9055], ["O", 0.7299, 0.9794, 0.6803], ["Sm", 0.98, 0.2633, 0.7569], ["O", 0.5484, 0.043, 0.7357], ["O", 0.0792, 0.069, 0.7202], ["O", 0.499, 0.8323, 0.9084], ["Mg", 0.9054, 0.9657, 0.7562], ["Mg", 0.4915, 0.1537, 0.9409], ["O", 0.684, 0.9915, 0.8528], ["O", 0.2219, 0.921, 0.7305], ["O", 0.9955, 0.4933, 0.6281], ["Sm", 0.1106, 0.5414, 0.7089], ["Sm", 0.5678, 0.2562, 0.8725], ["O", 0.224, 0.8543, 0.9213], ["O", 0.7408, 0.8766, 0.7819], ["Sm", 0.0233, 0.6944, 0.935], ["O", 0.9629, 0.8192, 0.9045], ["O", 0.4992, 0.032, 0.6793], ["Sm", 0.3558, 0.5034, 0.6476], ["O", 0.9995, 0.0061, 0.6222], ["O", 0.8502, 0.6685, 0.9632], ["Mg", 0.3613, 0.8196, 0.9369], ["Mg", 0.6645, 0.671, 0.6396], ["Mg", 0.9188, 0.04, 0.6968], ["O", 0.5255, 0.6836, 0.6696], ["O", 0.3208, 0.1593, 0.6238], ["O", 0.1584, 0.4571, 0.6742], ["Sm", 0.3578, 0.3333, 0.9351], ["O", 0.0337, 0.3459, 0.9133], ["O", 0.8362, 0.1745, 0.9602], ["Sm", 0.7994, 0.629, 0.8781], ["Sm", 0.7036, 0.1511, 0.7037], ["Mg", 0.8481, 0.0191, 0.6424], ["O", 0.5565, 0.5987, 0.7929], ["O", 0.2949, 0.2788, 0.8521], ["O", 0.99, 0.9808, 0.9628], ["Sm", 0.6038, 0.791, 0.8222], ["Sm", 0.6558, 0.0168, 0.7704], ["Mg", 0.18, 0.4877, 0.9404], ["O", 0.3658, 0.3351, 0.6746], ["O", 0.0756, 0.978, 0.8542], ["O", 0.0568, 0.1175, 0.7757], ["O", 0.0157, 0.51, 0.9578], ["Sm", 0.194, 0.2859, 0.7018], ["O", 0.8307, 0.6676, 0.6247], ["O", 0.4797, 0.9868, 0.9614], ["O", 0.8491, 0.1788, 0.6256], ["Sm", 0.1702, 0.6829, 0.6494], ["Sm", 0.8087, 0.4919, 0.6537], ["O", 0.4986, 0.8944, 0.8018], ["O", 0.6651, 0.6262, 0.9125], ["Sm", 0.2377, 0.0989, 0.7557], ["O", 0.3079, 0.6617, 0.9603], ["O", 0.002, 0.639, 0.6836], ["O", 0.9933, 0.1918, 0.8475], ["O", 0.1442, 0.8317, 0.626], ["Sm", 0.5086, 0.6553, 0.8901], ["Sm", 0.3871, 0.4679, 0.7607], ["O", 0.5889, 0.1968, 0.8287], ["Sm", 0.5212, 0.8719, 0.6543], ["Sm", 0.2111, 0.0081, 0.8916], ["Sm", 0.0121, 0.1597, 0.9388], ["Mg", 0.9822, 0.8419, 0.6393], ["O", 0.8295, 0.9972, 0.9137], ["O", 0.6226, 0.1342, 0.9104], ["O", 0.3152, 0.3253, 0.7938], ["O", 0.6673, 0.3376, 0.6238], ["Sm", 0.4044, 0.006, 0.8213], ["Sm", 0.1489, 0.1371, 0.82], ["Sm", 0.4616, 0.4456, 0.8287], ["O", 0.2954, 0.7516, 0.6887], ["O", 0.8292, 0.0673, 0.7346], ["O", 0.6638, 0.836, 0.9636], ["Mg", 0.3814, 0.9272, 0.7113], ["O", 0.178, 0.3404, 0.6221], ["O", 0.5141, 0.5143, 0.6214], ["O", 0.2607, 0.0406, 0.7978], ["O", 0.8256, 0.2102, 0.7888], ["O", 0.1947, 0.4342, 0.7381], ["O", 0.6956, 0.5834, 0.6766], ["O", 0.6667, 0.3246, 0.9578], ["O", 0.8434, 0.5274, 0.914], ["Sm", 0.0259, 0.8292, 0.7089], ["O", 0.3667, 0.2974, 0.7331], ["O", 0.433, 0.6125, 0.847], ["O", 0.342, 0.6813, 0.6258], ["O", 0.3212, 0.4867, 0.909], ["O", 0.6611, 0.3157, 0.6834], ["Mg", 0.1627, 0.1694, 0.6377], ["O", 0.7965, 0.3264, 0.8723], ["Sm", 0.7976, 0.2075, 0.8361], ["Sm", 0.6909, 0.7514, 0.6991], ["Mg", 0.0188, 0.3277, 0.6432], ["Sm", 0.8895, 0.9795, 0.8703], ["O", 0.3915, 0.0091, 0.8667], ["Mg", 0.6907, 0.5054, 0.9427], ["Sm", 0.4959, 0.1709, 0.6465], ["O", 0.6834, 0.8497, 0.6249], ["O", 0.4997, 0.005, 0.623], ["O", 0.5748, 0.5872, 0.732], ["O", 0.6109, 0.4624, 0.8602], ["O", 0.0334, 0.1739, 0.6684], ["O", 0.8555, 0.789, 0.7372], ["Mg", 0.6958, 0.6969, 0.7642], ["Sm", 0.1657, 0.3326, 0.8779], ["O", 0.5235, 0.4883, 0.9616], ["Sm", 0.8138, 0.8155, 0.9376], ["Sm", 0.8337, 0.3312, 0.9203], ["O", 0.1846, 0.3353, 0.9621], ["O", 0.9171, 0.3455, 0.7205], ["O", 0.3418, 0.1651, 0.9623]]}, "structure_after_r2scan": {"lattice_angstrom": [[9.567, 5.524, 0.0], [-9.567, 5.524, 0.0], [0.0, 0.0, 47.934]], "sites_fractional": [["Ga", 0.9985, 0.4992, 0.5865], ["Ga", 0.1661, 0.8401, 0.586], ["Ga", 0.9975, 0.0029, 0.5824], ["Ga", 0.1665, 0.336, 0.5825], ["Ga", 0.3375, 0.6713, 0.5847], ["Ga", 0.3301, 0.1675, 0.584], ["Ga", 0.5049, 0.5013, 0.5833], ["Ga", 0.6695, 0.8383, 0.5852], ["Ga", 0.4992, 0.0029, 0.5842], ["Ga", 0.6657, 0.3336, 0.5845], ["Ga", 0.8327, 0.6675, 0.5844], ["Ga", 0.8321, 0.1705, 0.5868], ["N", 0.1664, 0.6694, 0.5736], ["N", 0.331, 0.0008, 0.5712], ["N", 0.1654, 0.1689, 0.5703], ["N", 0.3363, 0.5041, 0.5715], ["N", 0.5021, 0.8364, 0.5717], ["N", 0.4992, 0.3324, 0.5709], ["N", 0.6697, 0.6719, 0.5711], ["N", 0.8317, 0.0051, 0.5712], ["N", 0.6674, 0.1684, 0.5715], ["N", 0.8347, 0.5017, 0.5722], ["N", 0.9991, 0.8347, 0.5714], ["N", 0.9986, 0.3363, 0.5717], ["Ga", 0.1662, 0.6669, 0.532], ["Ga", 0.3328, 0.9998, 0.531], ["Ga", 0.1669, 0.1669, 0.5303], ["Ga", 0.334, 0.5009, 0.5309], ["Ga", 0.5007, 0.8339, 0.5312], ["Ga", 0.5, 0.3328, 0.5308], ["Ga", 0.6676, 0.6681, 0.5309], ["Ga", 0.8325, 0.001, 0.5311], ["Ga", 0.6673, 0.1668, 0.5313], ["Ga", 0.8338, 0.5001, 0.5314], ["Ga", 0.0001, 0.8332, 0.531], ["Ga", 0.9987, 0.3333, 0.5313], ["N", 0.0, 0.5, 0.5178], ["N", 0.1667, 0.8333, 0.5178], ["N", 0.0, 0.0, 0.5178], ["N", 0.1667, 0.3333, 0.5178], ["N", 0.3333, 0.6667, 0.5178], ["N", 0.3333, 0.1667, 0.5178], ["N", 0.5, 0.5, 0.5178], ["N", 0.6667, 0.8333, 0.5178], ["N", 0.5, 0.0, 0.5178], ["N", 0.6667, 0.3333, 0.5178], ["N", 0.8333, 0.6667, 0.5178], ["N", 0.8333, 0.1667, 0.5178], ["Ga", 0.0, 0.5, 0.477], ["Ga", 0.1667, 0.8333, 0.477], ["Ga", 0.0, 0.0, 0.477], ["Ga", 0.1667, 0.3333, 0.477], ["Ga", 0.3333, 0.6667, 0.477], ["Ga", 0.3333, 0.1667, 0.477], ["Ga", 0.5, 0.5, 0.477], ["Ga", 0.6667, 0.8333, 0.477], ["Ga", 0.5, 0.0, 0.477], ["Ga", 0.6667, 0.3333, 0.477], ["Ga", 0.8333, 0.6667, 0.477], ["Ga", 0.8333, 0.1667, 0.477], ["N", 0.1667, 0.6667, 0.4636], ["N", 0.3333, 1.0, 0.4636], ["N", 0.1667, 0.1667, 0.4636], ["N", 0.3333, 0.5, 0.4636], ["N", 0.5, 0.8333, 0.4636], ["N", 0.5, 0.3333, 0.4636], ["N", 0.6667, 0.6667, 0.4636], ["N", 0.8333, 1.0, 0.4636], ["N", 0.6667, 0.1667, 0.4636], ["N", 0.8333, 0.5, 0.4636], ["N", 0.0, 0.8333, 0.4636], ["N", 1.0, 0.3333, 0.4636], ["Ga", 0.1667, 0.6667, 0.4228], ["Ga", 0.3333, 1.0, 0.4228], ["Ga", 0.1667, 0.1667, 0.4228], ["Ga", 0.3333, 0.5, 0.4228], ["Ga", 0.5, 0.8333, 0.4228], ["Ga", 0.5, 0.3333, 0.4228], ["Ga", 0.6667, 0.6667, 0.4228], ["Ga", 0.8333, 1.0, 0.4228], ["Ga", 0.6667, 0.1667, 0.4228], ["Ga", 0.8333, 0.5, 0.4228], ["Ga", 0.0, 0.8333, 0.4228], ["Ga", 1.0, 0.3333, 0.4228], ["N", 0.0, 0.5, 0.4094], ["N", 0.1667, 0.8333, 0.4094], ["N", 0.0, 0.0, 0.4094], ["N", 0.1667, 0.3333, 0.4094], ["N", 0.3333, 0.6667, 0.4094], ["N", 0.3333, 0.1667, 0.4094], ["N", 0.5, 0.5, 0.4094], ["N", 0.6667, 0.8333, 0.4094], ["N", 0.5, 0.0, 0.4094], ["N", 0.6667, 0.3333, 0.4094], ["N", 0.8333, 0.6667, 0.4094], ["N", 0.8333, 0.1667, 0.4094], ["Ga", 0.0, 0.5, 0.3686], ["Ga", 0.1667, 0.8333, 0.3686], ["Ga", 0.0, 0.0, 0.3686], ["Ga", 0.1667, 0.3333, 0.3686], ["Ga", 0.3333, 0.6667, 0.3686], ["Ga", 0.3333, 0.1667, 0.3686], ["Ga", 0.5, 0.5, 0.3686], ["Ga", 0.6667, 0.8333, 0.3686], ["Ga", 0.5, 0.0, 0.3686], ["Ga", 0.6667, 0.3333, 0.3686], ["Ga", 0.8333, 0.6667, 0.3686], ["Ga", 0.8333, 0.1667, 0.3686], ["N", 0.1667, 0.6667, 0.3553], ["N", 0.3333, 1.0, 0.3553], ["N", 0.1667, 0.1667, 0.3553], ["N", 0.3333, 0.5, 0.3553], ["N", 0.5, 0.8333, 0.3553], ["N", 0.5, 0.3333, 0.3553], ["N", 0.6667, 0.6667, 0.3553], ["N", 0.8333, 1.0, 0.3553], ["N", 0.6667, 0.1667, 0.3553], ["N", 0.8333, 0.5, 0.3553], ["N", 0.0, 0.8333, 0.3553], ["N", 1.0, 0.3333, 0.3553], ["H", 0.3333, 1.0, 0.334], ["H", 0.1667, 0.1667, 0.334], ["H", 0.3333, 0.5, 0.334], ["H", 0.5, 0.8333, 0.334], ["H", 0.6667, 0.6667, 0.334], ["H", 0.6667, 0.1667, 0.334], ["H", 0.8333, 0.5, 0.334], ["H", 0.0, 0.8333, 0.334], ["H", 1.0, 0.3333, 0.334], ["Ga", 0.9983, 0.4944, 0.9968], ["Ga", 0.1682, 0.8325, 0.0092], ["Ga", 0.9984, 0.9945, 0.0009], ["Ga", 0.1726, 0.3342, 0.0007], ["Ga", 0.3331, 0.6638, 0.9977], ["Ga", 0.331, 0.1662, 0.0004], ["Ga", 0.5081, 0.5009, 0.0017], ["Ga", 0.664, 0.831, 0.0027], ["Ga", 0.494, 0.9927, 0.0002], ["Ga", 0.6615, 0.3249, 0.9974], ["Ga", 0.8332, 0.6619, 0.0031], ["Ga", 0.8385, 0.1685, 0.9997], ["N", 0.164, 0.6619, 0.0129], ["N", 0.3339, 0.0006, 0.0146], ["N", 0.164, 0.1637, 0.0139], ["N", 0.3387, 0.5021, 0.0132], ["N", 0.4938, 0.8285, 0.014], ["N", 0.5011, 0.3289, 0.0142], ["N", 0.6711, 0.6685, 0.0155], ["N", 0.834, 0.0005, 0.014], ["N", 0.6654, 0.1611, 0.0121], ["N", 0.8313, 0.4904, 0.0126], ["N", 0.0002, 0.8304, 0.0154], ["N", 0.0044, 0.335, 0.013], ["Ga", 0.1661, 0.6628, 0.0544], ["Ga", 0.336, 0.0028, 0.0554], ["Ga", 0.1665, 0.1667, 0.0542], ["Ga", 0.3344, 0.5007, 0.0538], ["Ga", 0.4984, 0.8324, 0.0542], ["Ga", 0.5011, 0.333, 0.0541], ["Ga", 0.6667, 0.6668, 0.0552], ["Ga", 0.8335, 0.0009, 0.0542], ["Ga", 0.6669, 0.1667, 0.0532], ["Ga", 0.8328, 0.4969, 0.0534], ["Ga", 0.9983, 0.8335, 0.0558], ["Ga", 0.0005, 0.3336, 0.0536], ["N", 0.0, 0.5, 0.0675], ["N", 0.1667, 0.8333, 0.0675], ["N", 0.0, 0.0, 0.0675], ["N", 0.1667, 0.3333, 0.0675], ["N", 0.3333, 0.6667, 0.0675], ["N", 0.3333, 0.1667, 0.0675], ["N", 0.5, 0.5, 0.0675], ["N", 0.6667, 0.8333, 0.0675], ["N", 0.5, 0.0, 0.0675], ["N", 0.6667, 0.3333, 0.0675], ["N", 0.8333, 0.6667, 0.0675], ["N", 0.8333, 0.1667, 0.0675], ["Ga", 0.0, 0.5, 0.1084], ["Ga", 0.1667, 0.8333, 0.1084], ["Ga", 0.0, 0.0, 0.1084], ["Ga", 0.1667, 0.3333, 0.1084], ["Ga", 0.3333, 0.6667, 0.1084], ["Ga", 0.3333, 0.1667, 0.1084], ["Ga", 0.5, 0.5, 0.1084], ["Ga", 0.6667, 0.8333, 0.1084], ["Ga", 0.5, 0.0, 0.1084], ["Ga", 0.6667, 0.3333, 0.1084], ["Ga", 0.8333, 0.6667, 0.1084], ["Ga", 0.8333, 0.1667, 0.1084], ["N", 0.1667, 0.6667, 0.1217], ["N", 0.3333, 1.0, 0.1217], ["N", 0.1667, 0.1667, 0.1217], ["N", 0.3333, 0.5, 0.1217], ["N", 0.5, 0.8333, 0.1217], ["N", 0.5, 0.3333, 0.1217], ["N", 0.6667, 0.6667, 0.1217], ["N", 0.8333, 1.0, 0.1217], ["N", 0.6667, 0.1667, 0.1217], ["N", 0.8333, 0.5, 0.1217], ["N", 0.0, 0.8333, 0.1217], ["N", 1.0, 0.3333, 0.1217], ["Ga", 0.1667, 0.6667, 0.1625], ["Ga", 0.3333, 1.0, 0.1625], ["Ga", 0.1667, 0.1667, 0.1625], ["Ga", 0.3333, 0.5, 0.1625], ["Ga", 0.5, 0.8333, 0.1625], ["Ga", 0.5, 0.3333, 0.1625], ["Ga", 0.6667, 0.6667, 0.1625], ["Ga", 0.8333, 1.0, 0.1625], ["Ga", 0.6667, 0.1667, 0.1625], ["Ga", 0.8333, 0.5, 0.1625], ["Ga", 0.0, 0.8333, 0.1625], ["Ga", 1.0, 0.3333, 0.1625], ["N", 0.0, 0.5, 0.1759], ["N", 0.1667, 0.8333, 0.1759], ["N", 0.0, 0.0, 0.1759], ["N", 0.1667, 0.3333, 0.1759], ["N", 0.3333, 0.6667, 0.1759], ["N", 0.3333, 0.1667, 0.1759], ["N", 0.5, 0.5, 0.1759], ["N", 0.6667, 0.8333, 0.1759], ["N", 0.5, 0.0, 0.1759], ["N", 0.6667, 0.3333, 0.1759], ["N", 0.8333, 0.6667, 0.1759], ["N", 0.8333, 0.1667, 0.1759], ["Ga", 0.0, 0.5, 0.2167], ["Ga", 0.1667, 0.8333, 0.2167], ["Ga", 0.0, 0.0, 0.2167], ["Ga", 0.1667, 0.3333, 0.2167], ["Ga", 0.3333, 0.6667, 0.2167], ["Ga", 0.3333, 0.1667, 0.2167], ["Ga", 0.5, 0.5, 0.2167], ["Ga", 0.6667, 0.8333, 0.2167], ["Ga", 0.5, 0.0, 0.2167], ["Ga", 0.6667, 0.3333, 0.2167], ["Ga", 0.8333, 0.6667, 0.2167], ["Ga", 0.8333, 0.1667, 0.2167], ["N", 0.1667, 0.6667, 0.2301], ["N", 0.3333, 1.0, 0.2301], ["N", 0.1667, 0.1667, 0.2301], ["N", 0.3333, 0.5, 0.2301], ["N", 0.5, 0.8333, 0.2301], ["N", 0.5, 0.3333, 0.2301], ["N", 0.6667, 0.6667, 0.2301], ["N", 0.8333, 1.0, 0.2301], ["N", 0.6667, 0.1667, 0.2301], ["N", 0.8333, 0.5, 0.2301], ["N", 0.0, 0.8333, 0.2301], ["N", 1.0, 0.3333, 0.2301], ["H", 0.3333, 1.0, 0.2514], ["H", 0.1667, 0.1667, 0.2514], ["H", 0.3333, 0.5, 0.2514], ["H", 0.5, 0.8333, 0.2514], ["H", 0.6667, 0.6667, 0.2514], ["H", 0.6667, 0.1667, 0.2514], ["H", 0.8333, 0.5, 0.2514], ["H", 0.0, 0.8333, 0.2514], ["H", 1.0, 0.3333, 0.2514], ["O", 0.403, 0.2033, 0.9098], ["O", 0.7227, 0.7603, 0.8598], ["O", 0.9076, 0.8747, 0.6744], ["Sm", 0.5522, 0.4092, 0.7032], ["Mg", 0.5423, 0.9686, 0.8814], ["Sm", 0.6647, 0.0058, 0.9407], ["O", 0.1111, 0.138, 0.897], ["O", 0.7306, 0.9816, 0.6789], ["Sm", 0.9775, 0.2607, 0.7574], ["O", 0.5424, 0.0355, 0.7355], ["O", 0.0772, 0.0627, 0.7188], ["O", 0.5113, 0.8244, 0.9078], ["Mg", 0.9014, 0.9548, 0.7554], ["Mg", 0.471, 0.1374, 0.9414], ["O", 0.6821, 0.0023, 0.8517], ["O", 0.2218, 0.9077, 0.7295], ["O", 0.9979, 0.49, 0.6263], ["Sm", 0.121, 0.5536, 0.7099], ["Sm", 0.5533, 0.247, 0.8749], ["O", 0.2396, 0.8516, 0.9187], ["O", 0.7359, 0.8591, 0.781], ["Sm", 0.0409, 0.7083, 0.9387], ["O", 0.9637, 0.815, 0.9059], ["O", 0.4938, 0.034, 0.6792], ["Sm", 0.357, 0.4958, 0.646], ["O", 0.9943, 0.005, 0.6207], ["O", 0.8534, 0.6654, 0.9654], ["Mg", 0.3703, 0.8086, 0.9352], ["Mg", 0.6695, 0.674, 0.64], ["Mg", 0.9197, 0.0401, 0.6955], ["O", 0.526, 0.6794, 0.6692], ["O", 0.3107, 0.1628, 0.6218], ["O", 0.1572, 0.4567, 0.674], ["Sm", 0.3878, 0.3603, 0.9374], ["O", 0.0432, 0.3442, 0.9109], ["O", 0.8549, 0.1797, 0.9609], ["Sm", 0.8139, 0.6153, 0.8777], ["Sm", 0.7059, 0.1513, 0.7031], ["Mg", 0.8461, 0.0174, 0.6416], ["O", 0.5741, 0.577, 0.7938], ["O", 0.3004, 0.2344, 0.8513], ["O", 0.9871, 0.9638, 0.9636], ["Sm", 0.5939, 0.7613, 0.8216], ["Sm", 0.6483, 0.0034, 0.7707], ["Mg", 0.1779, 0.4818, 0.9398], ["O", 0.3685, 0.3239, 0.6737], ["O", 0.0486, 0.9369, 0.8511], ["O", 0.05, 0.1088, 0.7742], ["O", 0.0121, 0.4979, 0.9583], ["Sm", 0.1935, 0.2874, 0.7017], ["O", 0.8327, 0.6707, 0.6235], ["O", 0.4663, 0.977, 0.9618], ["O", 0.8458, 0.1768, 0.6248], ["Sm", 0.1741, 0.6846, 0.6473], ["Sm", 0.8126, 0.4914, 0.6526], ["O", 0.4865, 0.87, 0.8018], ["O", 0.6563, 0.5933, 0.9145], ["Sm", 0.2402, 0.0924, 0.7552], ["O", 0.3016, 0.6559, 0.9603], ["O", 0.0065, 0.6371, 0.682], ["O", 0.9959, 0.1968, 0.8442], ["O", 0.1441, 0.8385, 0.6248], ["Sm", 0.5164, 0.6364, 0.887], ["Sm", 0.3859, 0.465, 0.7624], ["O", 0.5699, 0.2216, 0.8264], ["Sm", 0.5189, 0.8731, 0.6533], ["Sm", 0.2017, 0.9938, 0.8886], ["Sm", 0.0291, 0.1505, 0.9379], ["Mg", 0.9813, 0.8446, 0.6379], ["O", 0.8265, 0.9923, 0.9151], ["O", 0.6204, 0.1337, 0.909], ["O", 0.3208, 0.2899, 0.7908], ["O", 0.6654, 0.333, 0.6224], ["Sm", 0.4024, 0.9992, 0.8204], ["Sm", 0.1339, 0.108, 0.8187], ["Sm", 0.481, 0.3968, 0.8256], ["O", 0.3078, 0.7521, 0.6874], ["O", 0.8243, 0.0542, 0.7336], ["O", 0.6492, 0.83, 0.9653], ["Mg", 0.3817, 0.9235, 0.7105], ["O", 0.1691, 0.3358, 0.6208], ["O", 0.5268, 0.5128, 0.6208], ["O", 0.2351, 0.9986, 0.7966], ["O", 0.8114, 0.2103, 0.7884], ["O", 0.1941, 0.4377, 0.7398], ["O", 0.7043, 0.5915, 0.6772], ["O", 0.6555, 0.3097, 0.9581], ["O", 0.861, 0.5354, 0.9169], ["Sm", 0.0236, 0.8229, 0.7074], ["O", 0.3653, 0.2999, 0.7325], ["O", 0.4126, 0.5617, 0.8443], ["O", 0.3479, 0.6787, 0.6238], ["O", 0.321, 0.4806, 0.9093], ["O", 0.6666, 0.3179, 0.6826], ["Mg", 0.1529, 0.1656, 0.6365], ["O", 0.8007, 0.3615, 0.8708], ["Sm", 0.801, 0.2216, 0.8359], ["Sm", 0.6881, 0.759, 0.7004], ["Mg", 0.0148, 0.3254, 0.6429], ["Sm", 0.8891, 0.9833, 0.8709], ["O", 0.3946, 0.9987, 0.866], ["Mg", 0.7074, 0.5004, 0.9454], ["Sm", 0.4857, 0.1768, 0.6466], ["O", 0.6841, 0.8481, 0.6239], ["O", 0.4875, 0.0047, 0.6219], ["O", 0.5735, 0.5889, 0.7333], ["O", 0.5965, 0.464, 0.8661], ["O", 0.0295, 0.1733, 0.667], ["O", 0.8603, 0.7768, 0.7385], ["Mg", 0.7046, 0.6825, 0.7647], ["Sm", 0.1843, 0.3371, 0.8736], ["O", 0.552, 0.5051, 0.9653], ["Sm", 0.793, 0.7959, 0.9382], ["Sm", 0.845, 0.3331, 0.9203], ["O", 0.1953, 0.3411, 0.9624], ["O", 0.9208, 0.3425, 0.7195], ["O", 0.3321, 0.1638, 0.9631]]}, "definitions": "The barrier for holes is the channel's valence edge less the insulator's, and that for electrons is the insulator's conduction edge less the channel's. By our own rule, the glass's valence edge passes over one filled level for every 20 anions, which in oxides usually puts it 0.2 to 0.7 eV under the highest, and with nitrogen can put it further. Its conduction edge passes over up to as many empty levels that are spread over fewer than ten atoms.", "run_times": ["r²SCAN and HSE06 on the channel's crystal in our DFT code (4 atoms): 11 s on 16 vCPUs (Intel Xeon).", "melt, quench and vibrations of the glass with PET-MAD, 6 runs (101 atoms): 1,497 to 2,161 s each on 4 vCPUs (AMD EPYC).", "r²SCAN relaxation of the glass in our DFT code, 6 runs (101 atoms): 133 to 347 s each on 16 vCPUs (Intel Xeon).", "levels of the glass in our DFT code, once with HSE06 and twice with dielectric-dependent PBE0, 6 runs (101 atoms): 343 to 809 s each on 16 vCPUs (Intel Xeon).", "melt and quench of the insulator on the channel with PET-MAD, 10 runs (285 atoms): 1,226 to 1,801 s each on 16 vCPUs (AMD EPYC, Intel Xeon).", "r²SCAN relaxation of the stack in our DFT code, 10 runs (375 atoms): 490 to 1,207 s each on 16 vCPUs (Intel Xeon)."]}